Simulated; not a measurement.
{"formula": "CdGeAs2", "space_group": "I-42d", "property": "sound speeds, the Debye temperature, and rough estimates of the thermal conductivity", "method": {"name": "Christoffel's equation for sound, starting from the crystal as relaxed in rev-vdW-DF2", "program": "VASP 6.6.1", "run_in": "rev-vdW-DF2", "by_quantity": ["Debye temperature, longitudinal speed of sound, transverse speed of sound: rev-vdW-DF2, from the elastic constants"], "in_general": "The elastic constants, from strained cells in the ground state's own method, give the speeds and the Debye temperature. Cahill's model gives the conductivity of a glass, and Slack's formula a rough one for the crystal, with no scattering calculated and the anharmonicity guessed from Poisson's ratio. In our test on 51 measured crystals, with r²SCAN's elastic constants, Slack's was typically off by a factor of 2.6, either way. The ground state's own program gives the stresses. Our own scripts fit the elastic constants to them, and apply the published formulas."}, "values": {"longitudinal_sound_speed_of_a_polycrystal_in_km/s": 4.1, "shear_sound_speed_of_a_polycrystal_in_km/s": 2.24, "Debye_mean_of_the_sound_speeds_in_km/s": 2.47, "highest_sound_speed_in_any_direction_in_km/s": 4.38, "lowest_sound_speed_in_any_direction_in_km/s": 1.74, "acoustic_impedance_of_a_polycrystal_in_MRayl": 22.2, "Debye_temperature_from_the_elastic_constants_in_K": 249, "least_lattice_thermal_conductivity_at_300_K_by_Cahill's_model_in_W/(m_K)": 0.52, "lattice_thermal_conductivity_at_300_K_by_Slack's_formula_in_W/(m_K)": 3.4}, "structure": {"cell": {"a": 6.013, "c": 11.385}, "sites": [["Cd", "4a", 0, 0, 0], ["Ge", "4b", 0, 0, 0.5], ["As", "8d", 0.2759, 0.25, 0.125]], "relaxed_in": "rev-vdW-DF2", "starting_structure": "a calculated one from the Materials Project"}, "notes_on_the_results": {"notes": ["Sound, from the elastic constants by VASP's rev-vdW-DF2: in a polycrystal 4.10 km/s lengthwise and 2.24 in shear, from a bulk modulus of 55.1 GPa, a shear modulus of 27.0 GPa and a density of 5.40 g/cm³. Its acoustic impedance is 22.2 MRayl.", "The three waves' speeds in km/s are 3.89, 2.61 and 2.56 along a; 3.66, 2.61 and 2.61 along c. Over all directions they range from 1.74 to 4.38.", "Debye temperature: 249 K, from a mean speed of 2.47 km/s, which is over the single crystal's directions and weights the slowest waves most.", "Cahill's model gives 0.52 W/(m K) at 300 K for the conductivity that its lattice would have as a glass, which is roughly the least that it could have.", "Slack's formula gives 3.4 W/(m K) at 300 K, for 8 atoms in the primitive cell and a Grüneisen parameter of 1.71, which is only guessed from Poisson's ratio, 0.29. No scattering of phonons was calculated."]}, "run_times": {"this_calculation": ["The learned potential PET-OMat, finite-difference Hessian to precondition DFT's relaxation, 4 runs (8 atoms): 11 to 12 s each on 4 vCPUs (AMD EPYC), summing to 47 s.", "VASP, rev-vdW-DF2 relaxation in a fixed cell for the elastic constants, 4 runs (8 atoms, 11×11×11 k-mesh): from 7.4 min (2 steps) to 24 min (3 steps) on 16 vCPUs, summing to 63 min.", "Together these used 17 vCPU-hours."]}}